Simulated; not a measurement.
{"formula": "Y2Ru3Zn", "space_group": "R-3m", "property": "Bader charges", "method": {"name": "r²SCAN, with Bader's analysis of the density", "program": "our DFT code", "known_error": "In our tests on over 100 crystals, our DFT code's and VASP's mean charges of an element differed by 0.01 e in the median, and by about 0.3 e at most, in perchlorates, where our DFT code's match a calculation with all the electrons."}, "notes": ["A Bader charge is not an oxidation state: in a salt it's usually smaller, and in an alloy it also counts how the atoms share the space.", "Our own script averages the atoms' charges, and gives any maximum of the density on a bond between two like atoms of a non-metal or metalloid to those atoms.", "Electrons between the atoms, as in an electride, count as an atom's unless the density has a maximum there.", "The remaining notes are on the crystal's structure and ground state.", "r²SCAN can give a metal moments that are too large, or that the real one lacks, and can choose the wrong order."], "caution": "The crystal's structure or ground state is in some doubt; see the notes after the results.", "values": {"mean_charges_e": {"Y": 1.57, "Ru": -0.96, "Zn": -0.24}, "mean_basin_volumes_Å3": {"Y": 14.9, "Ru": 20.6, "Zn": 15.0}}, "structure": {"cell": {"a": 5.342, "c": 12.947}, "sites": [["Y", "6c", 0, 0, 0.3769], ["Ru", "9d", 0.5, 0, 0.5], ["Zn", "3a", 0, 0, 0]], "relaxed_in": "r²SCAN", "starting_structure": "a calculated one from the Alexandria database"}, "ground_state": {"method": "r²SCAN", "program": "our DFT code", "energy_above_hull_meV_per_atom": 1, "magnetic_order": "ferromagnetic", "kind_of_order_is_decided_in_this_method": false}, "notes_on_the_results": {"notes": ["The remaining notes are on the crystal's structure and ground state.", "The magnetic order is undecided, since the lowest states are too close to rank with confidence.", "The ground state leaves out spin–orbit coupling, which is strong on Ru, and can change or remove the moments, and with them the order and any gap."]}, "run_times": {"this_property": ["Our DFT code, r²SCAN single point with Bader charges (6 atoms, 1,024 k-points, spin-polarised): 53 s on 4 vCPUs (AMD EPYC)."]}}